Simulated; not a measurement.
{"formula": "CsAu(NH3)", "space_group": "C2/c", "property": "Mössbauer parameters", "of": {"nucleus": "197Au"}, "method": {"name": "r²SCAN", "program": "dft", "known_error": "Those of linear gold(I) were 11 to 38% too small, and those of square-planar gold(III) up to 1.9 mm/s off, most of all where the measured one is near zero."}, "notes": ["Spin–orbit coupling is left out, which can move the gradients at and beside Au. In our tests it moved some heavy elements' by next to nothing, and Bi's in Bi₂Se₃ by over half.", "The line was fitted to shifts from −1.47 to +2.45 mm/s, so one outside that range may be further off."], "structure": {"cell": {"a": 7.623, "b": 7.007, "c": 16.654, "beta": 103.5}, "sites": [["Cs", "8f", 0.0717, 0.1258, 0.3949], ["Au", "8f", 0.102, 0.3753, 0.951], ["N", "8f", 0.2222, 0.519, 0.2489], ["H", "8f", 0.1695, 0.4542, 0.7991], ["H", "8f", 0.2466, 0.376, 0.2493], ["H", "8f", 0.1207, 0.4554, 0.6975]], "relaxed_in": "r²SCAN", "starting_structure": "a measured one from the Crystallography Open Database"}, "values": {"sites": {"Au": {"isomer_shift_mm_per_s": null, "quadrupole_splitting_mm_per_s": 1.91, "Vzz_1e21_V_per_m2": 16.9, "asymmetry": 0.65, "Vzz_axis": "at 83° to its shortest bond (to H)"}}}, "ground_state": {"method": "r²SCAN", "program": "dft", "energy_above_hull_meV_per_atom": 12, "magnetic_order": "none"}, "notes_on_the_results": {"notes": ["The parameters are for atoms at rest. Velocities are for the γ ray of 77.3 keV. The splitting has the sign of eQVzz, for the ground level's tabulated quadrupole moment Q of +547 mb (Stone, IAEA, INDC(NDS)-0833, 2021).", "At Au the isomer shift comes out as +7.07 mm/s.", "By Löwdin's projections in the DFT code, Au's d orbitals hold 9.82 electrons, and dxy + dx²−y² − (dxz + dyz)/2 − dz² is +0.01, with z along the axis of Vzz. These counts move charge from anions to cations, so they compare only between sites with like neighbours, and to about 0.03 electron. A positive imbalance makes Vzz more positive, but uneven p orbitals, which aren't counted, often outweigh it.", "The isomer shift is against a source in Pt, from the density at the nucleus by a straight line that is fitted to the measured shifts of 12 sites. It misses those by nearly a fifth of their range, so the shift isn't given as a value.", "The remaining notes are on the crystal's structure and ground state.", "At its size, the gap in r²SCAN is typically 20 to 40% too narrow, by our tests, and can be under half the real one."]}, "run_times": {"this_property": ["r²SCAN single point with electric field gradients (24 atoms, 98 k-points): 68 s on 4 vCPUs (Intel Xeon).", "r²SCAN single point (24 atoms, 98 k-points): 12 s on 16 vCPUs (AMD EPYC).", "Together these used 7.7 vCPU-minutes."]}}